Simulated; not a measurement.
{"subject": "A step of wet etching: the Si–H bond of Si(SiH₃)₂F–H, attacked in water by OH⁻ with N(CH₃)₄⁺, with 3 further water molecules", "context": "The cluster is a free molecule that stands for one site of silicon, with no lattice to hold it. The etchant is met in concentrated TMAH. Clusters and etchants are crossed systematically, so this needn't be a workable etch, and one step's rate isn't a film's etch rate.", "cluster_smiles": "F[Si:1]([SiH3])([SiH3])[H:2]", "etchant_smiles": "[OH-:3].C[N+](C)(C)C", "numbered_atoms": "1 is the centre, 2 leaves it, and 3 or an atom like it attacks. Protons on N, O, S and halogens are free to move, so the names are of the starting forms.", "total_charge": 0, "method": {"search": "A learned potential (OrbMol-v2), with a correction for the solvent that we fitted to DFT, searched at random for the complexes, intermediates and saddles, with protons passing directly or by way of the other molecules. It kept only paths on which the named etchant breaks the named bond, though a water may bind the centre too, and which leave the cluster's other bonds whole. So an attack by another of the molecules, on another bond or on a capping group may be faster. Most of that search ran on a quicker network that we taught to copy the potential, which then refined the lowest. All structures are closed shells, so no path by way of radicals, or of the solid's own electrons and holes, was searched.", "structures_and_vibrations": "B3LYP-D4 in PySCF, in a C-PCM continuum of water with SMD's radii (but at least 2 Å for metals), then converged the lowest candidates, followed each saddle downhill to both its ends by relaxations in short steps, and gave the vibrations, by differences of its forces. Its basis is def2-SVP on H to F, and def2-TZVP on heavier atoms without the main groups' f functions, with diffuse functions on N, chalcogens and halogens. Every structure, vibration and energy here is from DFT or beyond. ", "energies": "Final energies are single points by PySCF, in the def2-TZVPD basis with density fitting, in SMD's continuum of water at 25 °C, with SMD18's radii for Br and I and at least 2 Å for each metal. Elements past Kr have def2's scalar-relativistic core potentials, and there is no other relativity, no spin–orbit coupling and no counterpoise correction. The second continuum is C-PCM, with 1.2 times the van der Waals radii (1.32 Å for H, and at least 2.4 Å for metals) and no surface tensions. The values in a vacuum are on the same structures. There most ions with two or more negative charges don't bind their last electrons, which only the basis holds in. CCSD(T) is a composite estimate of its basis limit in a vacuum, with ωB97M-V's solvation energy added: Hartree–Fock in quadruple zeta, MP2's correlation extrapolated from triple and quadruple zeta (both by PySCF), and Psi4's DLPNO-CCSD(T) less its local MP2 in triple zeta, with its normal cut-offs, but for a tight one on pairs and looser ones on triples. The bases are jun-cc-pV(n+d)Z for H, B to F and Al to Cl, cc-pwCVnZ for the d block, and aug-cc-pwCVnZ less its highest diffuse shell for the heavier p block, with core potentials from Cu on. The d block's outer cores and the heavier p block's d shells are correlated, and other cores are frozen. On 14 small reactions of ours, the local approximation was 0.014 eV (0.6% of their mean size) from canonical CCSD(T) on average, and at most 0.04 eV (3%), and bound every complex a little too weakly.", "charges_and_bond_orders": "Charges, Wiberg's bond orders (both in intrinsic atomic orbitals) and frontier levels are ωB97M-V's in SMD. Atoms are numbered by their lines in that point's own structure, and angles are in degrees.", "free_energies": "A free energy adds to each method's energy the zero-point and thermal terms of a rigid rotor and harmonic oscillator, with Grimme's free-rotor entropy for soft modes, at 1 mol/L. Each state is the lowest arrangement that was found for it, with no symmetry number or entropy of conformers, so values are for one bond. Changes of conformer and of hydrogen bonds, the moves of protons away from an intermediate's centre or within the reactants' and products' complexes, and a metal's uptake of water are all taken to be fast.", "barriers_and_rates": "The barrier is the largest rise in free energy along the path, from the separate reactants, their complex, or any intermediate that is reached before that rise's top. B3LYP-D4, with estimated thermal terms, judges which minima off the path are so reached. But where such a minimum seemed deep enough to raise the barrier, and its way in lay within about 30 kJ/mol of that top, ωB97M-V at 25 °C settles it for all methods. Every method's barrier is along the path that is lowest by ωB97M-V, which needn't be its own lowest. Rates are Eyring's, with no tunnelling or recrossing. The continuum is that of pure water at 25 °C at every temperature, which is a rough stand-in for a hot or concentrated bath, and its own entropy is counted in the energy. Bringing molecules together costs a gas's entropy here, so a barrier from the separate reactants probably grows too fast with temperature, by roughly 15 kJ/mol in 100 K, and these rates give no reliable activation energy."}, "known_errors": "These calculations missed their check against measurements, in every method. On 31 measured rates of molecules in water, ωB97M-V's barriers are 13 kJ/mol (17%) off on average, which is over a hundredfold in rate. It orders 49 of 53 clearly different pairs of molecules' rates rightly, but its differences are about as far off as the measured ones are large. Against 19 etch rates of Si, Ge and their compounds, each taken as one site's barrier, it's 27 kJ/mol (30%) off, and orders only 16 of 21 clear pairs rightly, so it doesn't predict selectivities. Its 22 activation energies are 30 kJ/mol (51%) too low on average. No molecule tested an oxidation, fluoride's attack on Si, or any bond of Si or Ge but Si–O, and nothing tested HfO₂, ZrO₂, a low-k film or any III–V compound but AlN. For Si–Si and Si–H bonds, ωB97M-V's barriers are 4 kJ/mol (5%) off on average against five etch rates of silicon, in baths with no oxidant. Water's own path also runs in such a bath, so a barrier above water's doesn't mean that this etchant slows the step. In our own tests, three new searches in place of the one, with an earlier and less thorough way of following them up, moved 102 barriers by 4 kJ/mol (6%) on average, 13 of them by over 10, and by at most 26. Converging and vibrating the structures again in a triple-zeta basis on every atom moved 21 smaller cases' barriers by 1.2 kJ/mol (1.4%) on average, and by at most 4. The forces leave out the grid's response. Adding it, on a finer grid, moved 34 structures' free energies by 0.3 kJ/mol on average (0.4% of a typical barrier), and by at most 3.", "separate_reactants": {"about": "The zero of every level is the cluster alone at 1 mol/L, and the etchant together with its waters at 1 mol/L, each in the continuum. That leaves out the coming together of C₄H₁₂N⁺ and OH⁻ from a dilute bath, whose free energy is +6 kJ/mol by ωB97M-V at 1 mol/L, from three waters round each.", "cluster": {"centre": "Si2", "centre's_charge": 0.74, "centre's_neighbours": [{"atoms": "Si2–H5", "group": "H, which leaves", "length_ang": 1.486, "bond_order": 0.92, "charge": -0.14}, {"atoms": "Si2–F1", "group": "F", "length_ang": 1.648, "bond_order": 0.59, "charge": -0.6, "hydrogen_bonds_accepted": 0, "angle_from_the_leaving_atom": 106}, {"atoms": "Si2–Si3", "group": "SiH₃", "length_ang": 2.352, "bond_order": 0.97, "charge": 0.37, "angle_from_the_leaving_atom": 111}, {"atoms": "Si2–Si4", "group": "SiH₃", "length_ang": 2.352, "bond_order": 0.97, "charge": 0.37, "angle_from_the_leaving_atom": 110}], "highest_filled_eV": -9.706, "lowest_empty_eV": 0.716}, "etchant_with_its_waters": {"molecules": "C₄H₁₂N⁺ + OH⁻ + 3 H₂O", "highest_filled_eV": -9.823}}, "mechanism": "associative: the centre takes a new group, and the bond breaks afterwards", "lowest_path_found": [{"point": "held point 1", "what": "No lower saddle was found for this part, in which Si2–O13 forms and H37 moves from O13 to O6. In its place this is the structure relaxed with Si2–O13 held apart, from which DFT falls to the bonded side when it's let go.", "force_left_on_that_bond_eV_per_ang": 0.15, "free_energy_at_25_C_kJ_per_mol": {"ωB97M-V": 22.4, "PBE0-D3(BJ)": 23.1, "r²SCAN-D4": 23.9, "LC-ωPBE-D3(BJ)": 22.8, "ωB97M-V in C-PCM": 27.4}, "energy_without_thermal_terms_by_ωB97M-V_kJ_per_mol": -27.1, "centre": "Si2", "centre's_charge": 0.71, "centre's_neighbours": [{"atoms": "Si2–H5", "group": "H, which leaves", "length_ang": 1.483, "bond_order": 0.92, "charge": -0.14}, {"atoms": "Si2–F1", "group": "F", "length_ang": 1.653, "bond_order": 0.58, "charge": -0.6, "hydrogen_bonds_accepted": 0, "angle_from_the_leaving_atom": 105}, {"atoms": "Si2–Si3", "group": "SiH₃", "length_ang": 2.356, "bond_order": 0.97, "charge": 0.37, "angle_from_the_leaving_atom": 112}, {"atoms": "Si2–Si4", "group": "SiH₃", "length_ang": 2.353, "bond_order": 0.97, "charge": 0.39, "angle_from_the_leaving_atom": 111}, {"atoms": "Si2–O13", "group": "OH₂", "length_ang": 3.365, "bond_order": 0.03, "charge": -0.86, "hydrogen_bonds_accepted": 0, "angle_from_the_leaving_atom": 73}], "other_imaginary_modes_counted_as_real_per_cm": ["31i"]}, {"point": "intermediate 1", "what": "an adduct", "molecules": "Si₃H₈OF⁻ + C₄H₁₂N⁺ + 3 H₂O", "free_energy_at_25_C_kJ_per_mol": {"ωB97M-V": -27.6, "PBE0-D3(BJ)": -17.7, "r²SCAN-D4": -20.6, "LC-ωPBE-D3(BJ)": -22.3, "ωB97M-V in C-PCM": -30.6}, "energy_without_thermal_terms_by_ωB97M-V_kJ_per_mol": -95.3, "centre": "Si2", "centre's_charge": 0.71, "centre's_neighbours": [{"atoms": "Si2–H5", "group": "H, which leaves", "length_ang": 1.48, "bond_order": 0.93, "charge": -0.15}, {"atoms": "Si2–F1", "group": "F", "length_ang": 2.359, "bond_order": 0.14, "charge": -0.67, "hydrogen_bonds_accepted": 2, "angle_from_the_leaving_atom": 78}, {"atoms": "Si2–Si3", "group": "SiH₃", "length_ang": 2.345, "bond_order": 0.96, "charge": 0.35, "angle_from_the_leaving_atom": 115}, {"atoms": "Si2–Si4", "group": "SiH₃", "length_ang": 2.344, "bond_order": 0.96, "charge": 0.35, "angle_from_the_leaving_atom": 115}, {"atoms": "Si2–O13", "group": "OH", "length_ang": 1.717, "bond_order": 0.65, "charge": -0.94, "hydrogen_bonds_accepted": 0, "angle_from_the_leaving_atom": 98}]}, {"point": "saddle 1", "what": "Between the two ends of its descents, Si2–H5 breaks, H34 moves from O12 to O13 and H37 moves from O13 to H5.", "unstable_mode_per_cm": "879i", "that_mode_mostly_changes": ["O13–H37", "H5–H37"], "free_energy_at_25_C_kJ_per_mol": {"ωB97M-V": 25.5, "PBE0-D3(BJ)": 19.2, "r²SCAN-D4": 10.1, "LC-ωPBE-D3(BJ)": 27.7, "ωB97M-V in C-PCM": 12.7}, "energy_without_thermal_terms_by_ωB97M-V_kJ_per_mol": -29.4, "centre": "Si2", "centre's_charge": 1.04, "centre's_neighbours": [{"atoms": "Si2–H5", "group": "H₂, which leaves", "length_ang": 2.095, "bond_order": 0.2, "charge": -0.3}, {"atoms": "Si2–F1", "group": "F", "length_ang": 1.676, "bond_order": 0.52, "charge": -0.62, "hydrogen_bonds_accepted": 0, "angle_from_the_leaving_atom": 176}, {"atoms": "Si2–Si3", "group": "SiH₃", "length_ang": 2.345, "bond_order": 0.93, "charge": 0.33, "angle_from_the_leaving_atom": 74}, {"atoms": "Si2–Si4", "group": "SiH₃", "length_ang": 2.344, "bond_order": 0.93, "charge": 0.33, "angle_from_the_leaving_atom": 75}, {"atoms": "Si2–O12", "group": "OH", "length_ang": 1.665, "bond_order": 0.73, "charge": -0.9, "hydrogen_bonds_accepted": 1, "angle_from_the_leaving_atom": 87}], "other_changing_bonds": [{"atoms": "H5–H37", "length_ang": 0.994, "bond_order": 0.48}, {"atoms": "O13–H37", "length_ang": 1.27, "bond_order": 0.39}]}, {"point": "the products' complex", "molecules": "Si₃H₆OF⁻ + C₄H₁₂N⁺ + H₂ + 3 H₂O", "free_energy_at_25_C_kJ_per_mol": {"ωB97M-V": -99.2, "PBE0-D3(BJ)": -91.7, "r²SCAN-D4": -101.2, "LC-ωPBE-D3(BJ)": -92.7, "ωB97M-V in C-PCM": -107.2}, "energy_without_thermal_terms_by_ωB97M-V_kJ_per_mol": -141.3, "centre": "Si2", "centre's_charge": 1.14, "centre's_neighbours": [{"atoms": "Si2–H5", "group": "H₂, which leaves", "length_ang": 5.869, "bond_order": 0, "charge": -0.0}, {"atoms": "Si2–F1", "group": "F", "length_ang": 1.661, "bond_order": 0.56, "charge": -0.61, "hydrogen_bonds_accepted": 0}, {"atoms": "Si2–Si3", "group": "SiH₃", "length_ang": 2.368, "bond_order": 0.9, "charge": 0.28}, {"atoms": "Si2–Si4", "group": "SiH₃", "length_ang": 2.369, "bond_order": 0.9, "charge": 0.27}, {"atoms": "Si2–O6", "group": "O", "length_ang": 1.588, "bond_order": 1.0, "charge": -1.05, "hydrogen_bonds_accepted": 2}]}], "barrier": {"at_25_C_kJ_per_mol": {"ωB97M-V": 53.1, "PBE0-D3(BJ)": 36.9, "r²SCAN-D4": 30.7, "LC-ωPBE-D3(BJ)": 50.1, "ωB97M-V in C-PCM": 43.4}, "range_over_the_methods_kJ_per_mol": 22.4, "that_range_as_percent_of_ωB97M-V's_barrier": 42, "by_ωB97M-V_it_runs": "from intermediate 1 to saddle 1", "its_parts_by_ωB97M-V_kJ_per_mol": {"energy_in_a_vacuum": 74.0, "the_continuum": -8.1, "zero_point_energy": -14.6, "thermal_enthalpy": -3.2, "minus_T_times_entropy": 5.0}, "the_same_rise_by_the_structures'_B3LYP-D4_kJ_per_mol": 44.8}, "rates": [{"celsius": 25, "barrier_by_ωB97M-V_kJ_per_mol": 53.1, "log10_of_the_rate_per_second_with_1_mol_per_L_of_etchant_with_its_parts_together": {"ωB97M-V": 3.5, "PBE0-D3(BJ)": 6.3, "r²SCAN-D4": 7.4, "LC-ωPBE-D3(BJ)": 4.0, "ωB97M-V in C-PCM": 5.2}}, {"celsius": 80, "barrier_by_ωB97M-V_kJ_per_mol": 53.8, "log10_of_the_rate_per_second_with_1_mol_per_L_of_etchant_with_its_parts_together": {"ωB97M-V": 4.9, "PBE0-D3(BJ)": 7.3, "r²SCAN-D4": 8.0, "LC-ωPBE-D3(BJ)": 5.4, "ωB97M-V in C-PCM": 6.3}}], "no_reactants'_complex": "By ωB97M-V at 25 °C, the lowest that was found lies above both the separate reactants and a saddle or held point that leads on from it, so it's left out, and the path starts from the separate reactants.", "another_path": {"mechanism": "associative: the centre takes a new group, and the bond breaks afterwards", "points": ["held point 1", "intermediate 1", {"point": "held point 2", "what": "No lower saddle was found for this part, in which Si2–H5 breaks. In its place this is the structure relaxed with Si2–H5 held apart, from which DFT falls to the bonded side when it's let go.", "force_left_on_that_bond_eV_per_ang": 0.03, "free_energy_at_25_C_kJ_per_mol": {"ωB97M-V": 26.7, "PBE0-D3(BJ)": 28.1, "r²SCAN-D4": 21.7, "LC-ωPBE-D3(BJ)": 34.7, "ωB97M-V in C-PCM": 18.1}, "energy_without_thermal_terms_by_ωB97M-V_kJ_per_mol": -29.8, "centre": "Si2", "centre's_charge": 1.13, "centre's_neighbours": [{"atoms": "Si2–H5", "group": "H, which leaves", "length_ang": 3.419, "bond_order": 0, "charge": -0.6}, {"atoms": "Si2–F1", "group": "F", "length_ang": 1.646, "bond_order": 0.59, "charge": -0.6, "hydrogen_bonds_accepted": 0, "angle_from_the_leaving_atom": 173}, {"atoms": "Si2–Si3", "group": "SiH₃", "length_ang": 2.363, "bond_order": 0.92, "charge": 0.31, "angle_from_the_leaving_atom": 81}, {"atoms": "Si2–Si4", "group": "SiH₃", "length_ang": 2.367, "bond_order": 0.92, "charge": 0.32, "angle_from_the_leaving_atom": 68}, {"atoms": "Si2–O6", "group": "OH", "length_ang": 1.637, "bond_order": 0.79, "charge": -0.93, "hydrogen_bonds_accepted": 0, "angle_from_the_leaving_atom": 80}]}, {"point": "intermediate 2", "what": "an intermediate with the bond broken and a new group on the centre", "molecules": "Si₃H₇OF + C₄H₁₂N⁺ + H⁻ + 3 H₂O", "free_energy_at_25_C_kJ_per_mol": {"ωB97M-V": 17.9, "PBE0-D3(BJ)": 13.4, "r²SCAN-D4": 10.4, "LC-ωPBE-D3(BJ)": 21.1, "ωB97M-V in C-PCM": 19.5}, "energy_without_thermal_terms_by_ωB97M-V_kJ_per_mol": -27.4, "centre": "Si2", "centre's_charge": 1.08, "centre's_neighbours": [{"atoms": "Si2–H5", "group": "H, which leaves", "length_ang": 3.451, "bond_order": 0, "charge": -0.45}, {"atoms": "Si2–F1", "group": "F", "length_ang": 1.655, "bond_order": 0.57, "charge": -0.59, "hydrogen_bonds_accepted": 0, "angle_from_the_leaving_atom": 89}, {"atoms": "Si2–Si3", "group": "SiH₃", "length_ang": 2.355, "bond_order": 0.94, "charge": 0.35, "angle_from_the_leaving_atom": 144}, {"atoms": "Si2–Si4", "group": "SiH₃", "length_ang": 2.361, "bond_order": 0.92, "charge": 0.32, "angle_from_the_leaving_atom": 90}, {"atoms": "Si2–O6", "group": "OH", "length_ang": 1.627, "bond_order": 0.85, "charge": -0.93, "hydrogen_bonds_accepted": 0, "angle_from_the_leaving_atom": 36}], "imaginary_modes_counted_as_real_per_cm": ["11i"]}, {"point": "saddle 2", "what": "Between the two ends of its descents, H21 moves from O6 to H5.", "unstable_mode_per_cm": "883i", "that_mode_mostly_changes": ["H5–H21", "O6–H21"], "free_energy_at_25_C_kJ_per_mol": {"ωB97M-V": 14.7, "PBE0-D3(BJ)": 9.9, "r²SCAN-D4": 4.2, "LC-ωPBE-D3(BJ)": 19.1, "ωB97M-V in C-PCM": 12.2}, "energy_without_thermal_terms_by_ωB97M-V_kJ_per_mol": -21.1, "note": "By ωB97M-V, with the thermal terms, it lies under a neighbouring minimum, and so is no barrier from that side.", "centre": "Si2", "centre's_charge": 1.09, "centre's_neighbours": [{"atoms": "Si2–H5", "group": "H, which leaves", "length_ang": 3.419, "bond_order": 0, "charge": -0.4}, {"atoms": "Si2–F1", "group": "F", "length_ang": 1.661, "bond_order": 0.56, "charge": -0.59, "hydrogen_bonds_accepted": 1, "angle_from_the_leaving_atom": 87}, {"atoms": "Si2–Si3", "group": "SiH₃", "length_ang": 2.358, "bond_order": 0.94, "charge": 0.33, "angle_from_the_leaving_atom": 142}, {"atoms": "Si2–Si4", "group": "SiH₃", "length_ang": 2.362, "bond_order": 0.92, "charge": 0.31, "angle_from_the_leaving_atom": 96}, {"atoms": "Si2–O6", "group": "OH", "length_ang": 1.613, "bond_order": 0.9, "charge": -0.97, "hydrogen_bonds_accepted": 0, "angle_from_the_leaving_atom": 33}], "other_changing_bonds": [{"atoms": "H5–H21", "length_ang": 1.102, "bond_order": 0.38}, {"atoms": "O6–H21", "length_ang": 1.144, "bond_order": 0.48}]}, "the products' complex"], "barrier_at_25_C_kJ_per_mol": {"ωB97M-V": 54.3, "PBE0-D3(BJ)": 45.8, "r²SCAN-D4": 42.3, "LC-ωPBE-D3(BJ)": 57.1, "ωB97M-V in C-PCM": 50.1}}, "net_reaction": {"about": "That bond's reaction with the neutral reagent, between separate molecules in the continuum with no explicit water, each at 1 mol/L but for water, which is pure. Against eight measured equilibria, ωB97M-V's net reactions are 28 kJ/mol (109%) too favourable for the four in which HF replaces a borate's OH, and 6 (47%) off on average for the rest.", "smiles": "F[SiH]([SiH3])[SiH3] + O >> O[Si](F)([SiH3])[SiH3] + [H][H]", "free_energy_at_25_C_kJ_per_mol": {"ωB97M-V": -75.1, "PBE0-D3(BJ)": -67.2, "r²SCAN-D4": -79.7, "LC-ωPBE-D3(BJ)": -70.8, "CCSD(T)": -73.1, "ωB97M-V in C-PCM": -82.6}, "energy_without_thermal_terms_by_ωB97M-V_kJ_per_mol": -63.4}, "starts_in_the_search": 8369, "series": ["Si–H, with F or SiH₃ on the centre, in which what changes is the number of SiH₃ groups on the centre", "MF–H with two M′H₃ groups, in which what changes is the elements M and M′", "Si(SiH₃)₂F–H with each etchant"], "structures_ang": {"the separate cluster": ["F -0.343 1.756 -1.430", "Si 0.253 0.349 -0.811", "Si -1.535 -1.158 -0.560", "Si 1.355 0.847 1.206", "H 1.220 -0.153 -1.822", "H -0.989 -2.445 -0.057", "H -2.519 -0.628 0.420", "H -2.216 -1.387 -1.861", "H 1.949 -0.410 1.734", "H 0.391 1.387 2.200", "H 2.435 1.843 0.982"], "held point 1": ["F 0.619 2.668 1.355", "Si -0.801 1.828 1.459", "Si -1.924 2.106 -0.594", "Si -1.953 2.701 3.316", "H -0.390 0.423 1.692", "O -2.273 -2.231 0.706", "C 2.775 -0.580 0.167", "N 2.342 -0.384 -1.255", "C 0.984 -0.989 -1.453", "C 3.323 -1.050 -2.173", "C 2.290 1.082 -1.563", "O -2.177 -2.207 -1.905", "O -3.591 -0.038 1.214", "O 0.074 -2.541 1.812", "H -3.274 2.682 -0.379", "H -2.036 0.832 -1.345", "H -1.140 3.065 -1.423", "H -1.047 2.774 4.493", "H -2.446 4.069 3.009", "H -3.112 1.834 3.649", "H -2.832 -2.976 0.970", "H 2.043 -0.093 0.822", "H 2.814 -1.656 0.373", "H 3.765 -0.127 0.295", "H 0.283 -0.506 -0.766", "H 0.677 -0.823 -2.492", "H 1.045 -2.062 -1.237", "H 2.994 -0.893 -3.207", "H 4.310 -0.599 -2.013", "H 3.348 -2.121 -1.937", "H 3.295 1.500 -1.433", "H 1.954 1.208 -2.599", "H 1.589 1.561 -0.872", "H -2.226 -1.271 -2.145", "H -2.217 -2.214 -0.887", "H -3.669 0.023 2.176", "H -3.077 -0.903 1.046", "H 0.502 -1.676 1.739", "H -0.841 -2.414 1.386"], "intermediate 1": ["F 0.069 -1.172 0.938", "Si -0.754 -3.382 0.999", "Si -0.337 -2.946 -1.267", "Si -2.465 -2.053 1.893", "H 0.455 -3.493 1.847", "O 2.878 1.162 2.523", "C 0.735 1.041 -2.391", "N 0.035 1.990 -1.467", "C -0.458 3.173 -2.244", "C 0.993 2.450 -0.410", "C -1.125 1.292 -0.820", "O 0.176 0.753 2.661", "O -1.274 -5.014 1.111", "O 2.676 -0.918 0.558", "H -0.637 -4.133 -2.124", "H 1.082 -2.584 -1.529", "H -1.190 -1.838 -1.772", "H -2.910 -1.006 0.935", "H -2.045 -1.372 3.149", "H -3.679 -2.856 2.237", "H 1.897 1.083 2.633", "H 1.573 1.568 -2.862", "H 1.099 0.190 -1.805", "H 0.020 0.702 -3.150", "H -1.154 2.818 -3.013", "H 0.402 3.671 -2.706", "H -0.968 3.854 -1.553", "H 0.464 3.133 0.266", "H 1.353 1.574 0.138", "H 1.828 2.966 -0.898", "H -0.746 0.425 -0.265", "H -1.817 0.972 -1.608", "H -1.619 1.999 -0.143", "H -0.144 0.413 3.509", "H 0.087 -0.010 2.022", "H -2.089 -5.239 0.638", "H 3.015 2.034 2.123", "H 2.873 -0.196 1.190", "H 1.700 -1.049 0.658"], "saddle 1": ["F -1.346 3.001 0.849", "Si 0.145 2.237 0.870", "Si 1.081 2.815 -1.201", "Si 1.182 3.099 2.788", "H 2.071 1.413 0.872", "O -1.343 -0.079 3.597", "C 0.403 -1.434 -1.979", "N -1.086 -1.559 -2.101", "C -1.420 -2.404 -3.292", "C -1.636 -2.200 -0.862", "C -1.688 -0.196 -2.268", "O -0.434 0.683 1.021", "O 1.745 -0.754 1.411", "O 1.131 -1.382 3.925", "H 0.177 3.626 -2.070", "H 1.464 1.605 -1.975", "H 2.310 3.622 -0.964", "H 0.332 4.047 3.569", "H 2.417 3.832 2.396", "H 1.571 1.996 3.708", "H -1.179 0.248 2.688", "H 0.630 -0.813 -1.107", "H 0.827 -2.438 -1.854", "H 0.789 -0.966 -2.893", "H -2.511 -2.488 -3.364", "H -1.013 -1.920 -4.188", "H -0.969 -3.394 -3.154", "H -1.185 -3.194 -0.757", "H -2.724 -2.283 -0.968", "H -1.381 -1.571 -0.003", "H -1.261 0.266 -3.166", "H -2.774 -0.307 -2.374", "H -1.451 0.398 -1.380", "H 0.278 -0.013 1.089", "H 1.440 -1.188 2.995", "H 2.147 -1.310 0.727", "H 2.021 0.446 1.101", "H 1.742 -0.896 4.499", "H -0.502 -0.541 3.815"], "the products' complex": ["F -2.343 -3.928 0.027", "Si -1.666 -2.450 0.366", "Si -3.518 -1.110 0.984", "Si -0.228 -2.888 2.196", "H -1.557 3.150 -1.387", "O -0.901 -1.873 -0.901", "C 2.186 0.392 1.135", "N 1.311 1.506 0.645", "C -0.125 1.150 0.880", "C 1.643 2.766 1.385", "C 1.538 1.711 -0.822", "O 0.868 -0.395 -3.801", "O -1.576 0.111 -2.478", "O 1.585 -2.110 -1.674", "H -4.484 -0.972 -0.143", "H -3.067 0.258 1.362", "H -4.257 -1.674 2.148", "H 0.113 -1.624 2.904", "H 1.049 -3.512 1.748", "H -0.855 -3.801 3.194", "H 0.637 -2.078 -1.333", "H 1.927 -0.520 0.586", "H 2.008 0.256 2.208", "H 3.232 0.665 0.951", "H -0.348 0.236 0.319", "H -0.275 0.987 1.954", "H -0.753 1.976 0.526", "H 0.994 3.568 1.014", "H 2.696 3.010 1.202", "H 1.469 2.598 2.454", "H 2.591 1.974 -0.978", "H 1.294 0.781 -1.346", "H 0.885 2.522 -1.165", "H 1.221 -1.015 -3.125", "H -2.135 3.191 -1.882", "H 0.000 -0.130 -3.421", "H -1.525 0.928 -1.961", "H 1.728 -3.028 -1.944", "H -1.364 -0.629 -1.830"], "held point 2": ["F -3.852 -1.104 0.132", "Si -2.394 -1.303 0.870", "Si -2.105 0.717 2.061", "Si -2.604 -3.246 2.206", "H 0.495 -2.066 2.531", "O -1.370 -1.493 -0.393", "C 0.854 1.593 -0.401", "N 0.458 1.692 -1.844", "C 1.050 0.542 -2.602", "C -1.036 1.650 -1.957", "C 0.966 2.982 -2.413", "O 2.139 -0.230 2.427", "O 0.922 -2.633 0.178", "O 3.195 -0.941 0.003", "H -0.707 0.902 2.522", "H -2.999 0.710 3.251", "H -2.478 1.875 1.204", "H -1.652 -4.303 1.781", "H -3.987 -3.785 2.064", "H -2.384 -2.930 3.641", "H -0.467 -1.915 -0.240", "H 0.390 2.422 0.145", "H 0.505 0.631 -0.011", "H 1.946 1.652 -0.334", "H 0.751 0.628 -3.653", "H 2.141 0.588 -2.508", "H 0.669 -0.391 -2.170", "H -1.450 2.495 -1.394", "H -1.306 1.726 -3.017", "H -1.387 0.701 -1.538", "H 0.664 3.040 -3.466", "H 0.527 3.810 -1.843", "H 2.059 2.995 -2.327", "H 1.614 0.584 2.381", "H 1.443 -0.973 2.501", "H 1.717 -2.096 -0.036", "H 0.785 -2.458 1.174", "H 2.890 -0.621 0.891", "H 4.001 -1.447 0.184"], "intermediate 2": ["F 0.630 1.000 1.696", "Si 1.987 0.316 1.041", "Si 3.009 1.983 -0.271", "Si 3.221 -0.422 2.912", "H 0.359 -2.724 0.924", "O 1.515 -0.890 0.056", "C -2.966 1.636 -2.489", "N -1.906 1.232 -1.511", "C -2.491 0.296 -0.496", "C -1.375 2.450 -0.817", "C -0.790 0.544 -2.239", "O -1.150 -3.198 -1.064", "O -1.105 -1.409 2.577", "O 2.249 -4.057 1.968", "H 2.135 2.347 -1.417", "H 4.306 1.479 -0.795", "H 3.268 3.200 0.544", "H 4.440 -1.146 2.465", "H 2.404 -1.330 3.760", "H 3.642 0.744 3.735", "H 1.013 -1.727 0.452", "H -3.344 0.735 -2.985", "H -3.773 2.138 -1.941", "H -2.520 2.318 -3.223", "H -3.306 0.813 0.024", "H -1.704 0.012 0.211", "H -2.872 -0.590 -1.018", "H -0.613 2.135 -0.095", "H -2.206 2.946 -0.302", "H -0.938 3.117 -1.570", "H -0.357 1.249 -2.958", "H -0.038 0.229 -1.507", "H -1.201 -0.329 -2.760", "H -1.332 -2.326 -1.445", "H -0.559 -3.004 -0.285", "H -0.561 -1.945 1.942", "H -0.823 -0.496 2.407", "H 1.506 -3.527 1.568", "H 2.246 -3.800 2.903"], "saddle 2": ["F 0.846 1.150 1.815", "Si 2.083 0.387 1.010", "Si 3.059 2.054 -0.341", "Si 3.455 -0.438 2.747", "H 0.059 -2.362 0.827", "O 1.461 -0.774 0.079", "C -2.948 1.679 -2.404", "N -1.911 1.155 -1.457", "C -2.476 0.002 -0.684", "C -1.508 2.243 -0.507", "C -0.711 0.696 -2.230", "O -0.974 -3.160 -1.387", "O -1.100 -0.972 2.708", "O 1.527 -3.963 2.190", "H 2.048 2.611 -1.279", "H 4.177 1.478 -1.136", "H 3.601 3.166 0.487", "H 4.616 -1.172 2.175", "H 2.693 -1.374 3.619", "H 3.976 0.671 3.591", "H 0.763 -1.589 0.478", "H -3.232 0.872 -3.090", "H -3.816 2.010 -1.822", "H -2.517 2.520 -2.961", "H -3.349 0.354 -0.121", "H -1.705 -0.372 -0.001", "H -2.768 -0.782 -1.392", "H -0.763 1.840 0.188", "H -2.398 2.576 0.039", "H -1.082 3.070 -1.086", "H -0.306 1.553 -2.781", "H 0.030 0.308 -1.522", "H -1.026 -0.093 -2.923", "H -0.603 -4.044 -1.526", "H -0.569 -2.858 -0.536", "H -0.704 -1.536 2.001", "H -0.670 -0.112 2.575", "H 0.971 -3.331 1.668", "H 1.773 -3.463 2.982"]}, "run_times": ["search by a learned potential (OrbMol-v2) plus a model of solvation (39 atoms): 873 s on 32 vCPUs (AMD EPYC).", "convergence of saddles, with the descents to their ends, by B3LYP-D4 in C-PCM water, in PySCF, 4 runs (39 atoms): 995 to 2,032 s each on 16 vCPUs (AMD EPYC).", "relaxation of the lowest candidates by B3LYP-D4 in C-PCM water, in PySCF, 4 runs (39 atoms): 809 to 3,080 s each on 16 vCPUs (AMD EPYC, Intel Xeon).", "vibrations by B3LYP-D4 in C-PCM water, in PySCF, 8 runs (39 atoms): 1,074 to 1,581 s each on 32 vCPUs (AMD EPYC, Intel Xeon).", "def2-TZVPD single points in PySCF, in four functionals in SMD water, and in ωB97M-V also in C-PCM and a vacuum, 8 runs (39 atoms): 1,327 to 1,699 s each on 8 vCPUs (AMD EPYC, Intel Xeon).", "search by a learned potential (OrbMol-v2) plus a model of solvation, 3 runs (11 to 28 atoms): 21 to 2,044 s each on 16 vCPUs (AMD EPYC, Intel Xeon).", "relaxation of the lowest candidates by B3LYP-D4 in C-PCM water, in PySCF, 4 runs (2 to 12 atoms): 12 to 141 s each on 4 vCPUs (AMD EPYC).", "vibrations by B3LYP-D4 in C-PCM water, in PySCF, 4 runs (2 to 12 atoms): 4 to 212 s each on 4 vCPUs (AMD EPYC).", "relaxation of the lowest candidates by B3LYP-D4 in C-PCM water, in PySCF (28 atoms): 419 s on 8 vCPUs (AMD EPYC).", "vibrations by B3LYP-D4 in C-PCM water, in PySCF (28 atoms): 659 s on 16 vCPUs (AMD EPYC).", "search by a learned potential (OrbMol-v2) plus a model of solvation, 2 runs (2 to 3 atoms): 10 to 13 s each on 4 vCPUs (AMD EPYC).", "def2-TZVPD single points in PySCF, in four functionals in SMD water, and in ωB97M-V also in C-PCM and a vacuum, 5 runs (2 to 28 atoms): 5 to 758 s each on 4 vCPUs (AMD EPYC)."]}